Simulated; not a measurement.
{"material": "amorphous SiO₂/largely crystalline HfO₂ with an oxide layer of 50% Ba and 50% Tl", "family": "dipole layers between amorphous silica and largely crystalline hafnia", "design": {"dopant": "Tl", "codopant": "Ba", "share": 50}, "added_cations_1e14_per_cm2": {"Ba": 3.63, "Tl": 3.63}, "method": "Learned potentials made this structure. NEP89 quenched the two films, and PET-MAD relaxed them, and then, with every mass set to 25 u, melted the middle of the stack at 5000 K, held it at 3200 K for 4.5 ps, cooled it to 1400 K in 9 ps and then to 100 K, and relaxed it. r²SCAN in our DFT code at 500 eV (PAW, Γ point, dipole correction) then relaxed it for up to 12 steps, towards 0.12 eV/Å. Atoms tagged 0 stayed where the potentials put them, and those tagged 2 moved as one body. The undoped stacks' and crystalline oxides' values were calculated beforehand in our DFT code, with the same PAW files. A threshold shift is the vacuum step of a blank, which is the same stack with a layer of HfO₂, less this stack's.", "check_against_measurements": {"summary": "This method missed its check against measured shifts twice. At first, against the stack with no layer, only three of La, Al, Y, Mg and Sc had the right sign, where four were asked. The blank was brought in after that, and Ti, Ta, Sr and three lanthanides were tried, the last with Y standing in for them in the melt. Differences between layers were then 0.32 V off (root mean square), where 0.25 was allowed and predicting no change gives 0.44. Against the blank, ten of the 11 shifts were too negative, and two of the three measured as positive weren't reproduced. The most negative shift was about twice the largest reported for it, and for the four new elements with negative measured shifts, differences were no better than predicting none. So the check supports a large change's direction, and not its size. Most measured doses are unknown, and two values are inferred from abstracts. The other elements, and the gap, thickness and energy, are unchecked.", "properties": {"threshold shift": {"bar": "missed, with differences between layers 0.32 V off, where 0.25 was allowed and predicting no change gives 0.44, and two of three measured positive shifts not reproduced", "least_change_taken_as_resolved": "0.75 V"}}}, "limits": "There is no silicon channel, gate metal or fixed charge, and the layer was put at the interface by hand. The potentials have no explicit long-range electrostatics. PET-MAD's energies favour large dipoles more than r²SCAN's do, so it probably exaggerates differences between layers. The slab's free faces can set its gap. The melt's height is fixed by an assumed volume for each oxide, which the added thickness mostly repeats.", "zero_of_the_shifts": "The blank only adds HfO₂ to HfO₂, which should shift nothing, yet its vacuum step lies 0.26 ± 0.05 V from that of the stack with no layer, for an unknown cause. So the zero of these shifts is unsure by about that much, and those from the blank were mostly more negative than the measured ones.", "cells": 123, "threshold_shift_V": {"mean": -1.198, "standard_error": 0.087}, "added_thickness_angstrom": {"mean": 2.856, "standard_error": 0.029}, "slab_gap_r2SCAN_plus_HSE06_opening_eV": {"mean": 3.924, "standard_error": 0.042}, "energy_per_cation_from_crystalline_oxide_eV": {"mean": -1.027, "standard_error": 0.034}, "single_cells_shifts_V": [-0.15, -1.08, -0.36, -1.57, -3.08, -1.35, -2.29, -2.08, -1.77, -1.03, -0.38, -2.17, -1.56, -1.48, -0.77, 0.33, 0.06, -0.51, -1.95, -0.36, -1.45, -1.9, -1.61, -1.35, -0.39, -2.05, -1.51, -0.24, -2.35, -1.09, -0.91, -1.52, -0.98, 0.09, -2.67, -2.27, 0.58, -0.79, 0.28, -1.72, -2.31, 0.08, 0.02, -0.34, -1.18, -0.64, -0.38, -1.98, -0.39, -1.49, -1.14, -1.87, -2.7, -0.3, -0.71, -2.52, -0.05, -0.84, -0.47, -3.39, -0.72, -0.72, -0.28, -0.41, -1.96, -0.79, -0.61, -2.18, 0.25, -2.43, -0.65, -1.25, -1.24, -1.84, -1.27, -1.33, -3.29, -0.13, -1.23, -3.15, -1.68, -0.77, -0.25, -2.8, -3.12, -1.74, 0.31, -2.19, 0.58, -1.15, -0.69, -0.79, -1.42, -0.62, -4.0, -2.21, -2.08, -2.14, -1.78, -0.1, -0.4, -0.44, -0.6, -1.69, -1.12, -2.07, -2.52, -1.29, -2.14, -0.17, -1.26, -0.12, -1.62, -0.32, -1.32, -0.76, -0.88, 0.43, -2.99, -0.39, 0.27, -0.59, -1.49], "report": "Means over 123 cells, each ± its standard error. Learned potentials melted, quenched and relaxed them, and r²SCAN relaxed their middles further.\nLeft out: 5 because an atom of the melt reached an outer face.\nThreshold shift from the blank: −1.20 ± 0.09 V. Single cells scatter by 0.96 V, with quartiles of −1.89, −1.15 and −0.39 V.\nThat is a dipole of −0.44 ± 0.03 D for each added cation, counted positive where the hafnia's side is positive.\nFrom the stack with no layer, the shift would be −0.94 ± 0.10 V. The check against measurements didn't settle which zero is better.\nFormal ionic charges on the same atoms, with no electronic screening, would give −2.50 ± 0.40 V from the blank.\nIn 4 of the cells, HSE06 at fixed atoms moves the shift by +0.00 ± 0.02 V. That isn't included.\nNo measured shift was compared for Ba.\nNo measured shift was compared for Tl.\nBa: effective coordination number 5.1, with Ba–O bonds of 2.68 Å. Of its oxygens, 50% also bind Si and 57% Hf. Its depths have a standard deviation of 1.9 Å.\nTl: effective coordination number 3.3, with Tl–O bonds of 2.58 Å. Of its oxygens, 52% also bind Si and 53% Hf. Its depths have a standard deviation of 2.1 Å.\nAgainst the stack with no layer, Si–O–Si bridges change by +0.2 ± 0.2 a cell, and oxygens on just one Si by −0.3 ± 0.3. Against the blank, whose HfO₂ itself opens about two bridges, they change by +2.2 ± 0.2 and −4.4 ± 0.3.\nThickness added to the stack with no layer: +2.86 ± 0.03 Å. The melt was held 2.85 Å taller, by an assumed 39.3 Å³ for each added cation with its oxygen, so this thickness mostly repeats an input.\nGap of the whole slab: 3.92 ± 0.04 eV, against 5.10 in the blank. It is r²SCAN's mean of 3.20 eV, plus the 0.73 eV that HSE06 adds in 4 of the cells.\nIn r²SCAN the highest filled state lies 70% on O, 25% on Tl, with 12% in the two unmelted outer layers. In r²SCAN the lowest empty state lies 40% on O, 39% on Tl, 10% on Hf, 6% on Si, 6% on Ba, with 21% in the two unmelted outer layers. A state's shares are as our DFT code divides it among the atoms, and another division would give other shares.\nEnergy to take in a cation from BaO (space group 225, relaxed in r²SCAN in VASP) and Tl₂O (space group 166, at its PBEsol structure): −1.03 ± 0.03 eV. It includes what the fast quench leaves in the glass.\nr²SCAN's root mean square force on the melted atoms was 0.27 eV/Å before it relaxed them. The largest force left in a cell has a median of 0.11 eV/Å, and is at most 1.86.", "run_times": ["melt and quench of 2 cells with the learned potential PET-MAD, 64 runs (158 atoms): 1,939 to 5,186 s each on 4 vCPUs (AMD EPYC, Intel Xeon).", "r²SCAN relaxation in our DFT code, 123 runs (158 atoms): 122 to 1,612 s each on 16 vCPUs (AMD EPYC, Intel Xeon).", "HSE06 single point in our DFT code, 4 runs (158 atoms): 371 to 1,193 s each on 16 vCPUs (AMD EPYC, Intel Xeon)."]}